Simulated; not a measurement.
{"formula": "Dy3Ga2", "space_group": "I4/mcm", "property": "core-level shift in X-ray photoemission", "of": {"line": "Ga 2p", "reference": "gallium, in space group 64"}, "method": {"name": "r²SCAN without spin–orbit coupling, with a core electron lifted to the Fermi level on one atom in a supercell of 40 atoms, and the valence electrons relaxed (ΔSCF). Our own script subtracts the reference crystal's result", "program": "VASP 6.6.1", "known_error": "Our only tests on magnets were ten lines of Fe, Co, Ni, NiO, Co₃Sn₂S₂, CuBi₂O₄ and VN (to which r²SCAN gives moments), of which divalent Cu's lay 1.5 eV below the measured one, and the others from 0.7 below to 0.4 above, while in ionic oxides without moments most lines were about 1 eV too high."}, "notes": ["The sites of Ga are numbered as the structure lists them, and a value without a site is the mean over its atoms.", "A positive shift is a higher binding energy than the reference's. The initial-state part is from the level's depth in the ground state, and the screening part is positive where the hole is screened less well than in the reference. Satellites, vibrations and surfaces are left out.", "The level's depth is from the crystal's own cell, and the screening part from two runs of the supercell with the same settings, with the hole and without. There the hole's atom is a species of its own, and the others may have softer PAW files.", "The reference was calculated at its measured structure.", "The remaining notes are on the crystal's structure and ground state.", "Dy is calculated as trivalent, with its 4f electrons held in the core, so their moment and levels are left out. Its PAW file is pslibrary's, regenerated with an added f projector that was set by agreement with VASP."], "caution": "The crystal's structure or ground state is in some doubt; see the notes after the results.", "structure": {"cell": {"a": 11.595, "c": 14.758}, "sites": [["Dy", "8g", 0, 0.5, 0.1475], ["Dy", "8h", 0.1673, 0.6673, 0], ["Dy", "32m", 0.0678, 0.202, 0.1354], ["Ga", "4a", 0, 0, 0.25], ["Ga", "4c", 0, 0, 0], ["Ga", "8h", 0.3831, 0.8831, 0], ["Ga", "16l", 0.1781, 0.6781, 0.2012]], "relaxed_in": "r²SCAN", "starting_structure": "a calculated one from the Materials Project"}, "values": {"binding_energy_from_the_fermi_level_eV": 1115.39, "binding_energy_shift_eV": -1.01, "initial_state_part_eV": -0.91, "screening_part_eV": -0.1, "binding_energy_from_the_fermi_level_by_site_eV": {"Ga1": 1115.23, "Ga2": 1115.62, "Ga3": 1115.19, "Ga4": 1115.46}, "binding_energy_shift_by_site_eV": {"Ga1": -1.17, "Ga2": -0.78, "Ga3": -1.21, "Ga4": -0.94}, "initial_state_part_by_site_eV": {"Ga1": -0.93, "Ga2": -0.76, "Ga3": -1.06, "Ga4": -0.87}, "screening_part_by_site_eV": {"Ga1": -0.24, "Ga2": -0.02, "Ga3": -0.14, "Ga4": -0.07}, "counted_from": "the Fermi level", "reference_counted_from": "the Fermi level"}, "ground_state": {"method": "r²SCAN", "program": "our DFT code", "energy_above_hull_meV_per_atom": 0, "magnetic_order_without_4f_moments": "ferromagnetic", "kind_of_order_is_decided_in_this_method": false}, "notes_on_the_results": {"notes": ["The spins were started in the crystal's ferromagnetic order. The reference, gallium, is calculated with no moments allowed, so any shift includes what the moments themselves do.", "The remaining notes are on the crystal's structure and ground state.", "Learned potentials relaxed some other structures of this formula and put them higher, and DFT didn't calculate them, so one may still be lower.", "The magnetic order is undecided, since a rougher run with opposed spins, which are slight within the atomic spheres, ended near or below parallel spins and wasn't followed up. DFT often gives a metal weak moments, outside its 4f shells, that the real one lacks, so this one's may not be real. In the real crystal, ordered 4f spins can induce such weak moments, and set their order."]}, "run_times": {"this_property": ["VASP, r²SCAN ground state with its core levels, 2 runs: 2.0 min (4 atoms, 2,700 k-points) and 57 min (40 atoms, 5×5×5 k-mesh, spin-polarised) on 16 vCPUs (AMD EPYC).", "VASP, r²SCAN ΔSCF core-level binding energy from a ground state and a core-hole run, 5 runs: from 2.7 min (32 atoms, 36 k-points) to 24 min (40 atoms, 3×3×3 k-mesh, spin-polarised) on 16 vCPUs, summing to 66 min.", "Together these used 33 vCPU-hours.", "Its runs, timed or not, include those on its reference."]}}